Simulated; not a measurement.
{"material": "amorphous SiO₂/largely crystalline HfO₂ with an oxide layer of 50% Pb and 50% Sr", "family": "dipole layers between amorphous silica and largely crystalline hafnia", "design": {"dopant": "Sr", "codopant": "Pb", "share": 50}, "added_cations_1e14_per_cm2": {"Pb": 3.63, "Sr": 3.63}, "method": "Learned potentials made this structure. NEP89 quenched the two films, and PET-MAD relaxed them, and then, with every mass set to 25 u, melted the middle of the stack at 5000 K, held it at 3200 K for 4.5 ps, cooled it to 1400 K in 9 ps and then to 100 K, and relaxed it. r²SCAN at 500 eV (PAW, Γ point, dipole correction) then relaxed it for up to 12 steps, towards 0.12 eV/Å. Atoms tagged 0 stayed where the potentials put them, and those tagged 2 moved as one body. The undoped stacks' and crystalline oxides' values were calculated beforehand in the DFT code, with the same PAW files. A threshold shift is the vacuum step of a blank, which is the same stack with a layer of HfO₂, less this stack's.", "check_against_measurements": "This method missed its check: for six elements, differences between mean shifts were 0.32 V off, where 0.25 was allowed and predicting no change gives 0.44. That supports a large change's direction, and not its size. The other quantities are unchecked. No measured shift was compared for Pb. Measured with Sr alone, in other stacks: the most negative of five caps of unknown dose (Kirsch et al., Applied Physics Letters, 2008), whose shifts were 0.25 to 0.6 V in size (Sivasubramani et al., VLSI Symposium 2007).", "limits": "There is no silicon channel, gate metal or fixed charge, and the layer was put at the interface by hand. The potentials have no explicit long-range electrostatics. PET-MAD's energies favour large dipoles more than r²SCAN's do, so it probably exaggerates differences between layers. The slab's free faces can set its gap. The melt's height is fixed by an assumed volume for each oxide, which the added thickness mostly repeats.", "note": "This is one small glass. Its step scatters from glass to glass by 0.6 to 1.2 V, depending on the layer, so only the mean of many is a prediction. A state's shares are as the DFT code divides it among the atoms, and another division would give other shares.", "zero_of_the_shifts": "The blank only adds HfO₂ to HfO₂, which should shift nothing, yet its vacuum step lies 0.26 ± 0.05 V from that of the stack with no layer, for an unknown cause. So the zero of these shifts is unsure by about that much, and those from the blank were mostly more negative than the measured ones.", "threshold_shift_of_all_cells_V": {"mean": -1.064, "standard_error": 0.081, "cells": 126, "mean_from_the_stack_with_no_layer": -0.791}, "r2SCAN": {"vacuum_step_hafnia_less_silica_eV": 0.819, "slab_gap_eV": 3.097, "highest_filled_state_shares": {"O": 0.95, "Si": 0.0, "Hf": 0.05, "Pb": 0.0, "Sr": 0.0}, "lowest_empty_state_shares": {"O": 0.42, "Si": 0.02, "Hf": 0.02, "Pb": 0.49, "Sr": 0.04}, "threshold_shift_V": -2.763, "largest_force_left_eV_per_angstrom": 0.361, "dopants": {"Pb": {"effective_coordination_number": 2.94, "oxygen_bond_angstrom": 2.31, "share_of_its_oxygens_on_Si": 0.55, "share_of_its_oxygens_on_Hf": 0.45}, "Sr": {"effective_coordination_number": 4.77, "oxygen_bond_angstrom": 2.492, "share_of_its_oxygens_on_Si": 0.45, "share_of_its_oxygens_on_Hf": 0.55}}, "Si_O_Si_bridges": 42, "oxygens_on_one_Si": 12, "O_O_bonds": 0}, "structure_from_the_learned_potentials": {"cell_angstrom": [10.5, 10.5, 30.0], "elements": "O O O O O Si Si O Si Si Si Si O O O O O O Si O O O Si O Si Si O Si Si O O O O O O Si O O O O Si O O O O Si Si Si O O O Si Si Si O O O O O O O Si O O O Si O O Si Si O O Hf Hf O Hf Hf O Hf O O O O O Hf O O O O Hf O O Hf Hf Hf Hf Hf O Hf O O Hf Hf O O O O O O O O Hf O O Hf O Hf O O O O O Hf O O Hf O O O O O Hf O O O O Hf O Hf O O O Hf O O O O Pb Pb Sr O Sr O Sr Pb Sr O O Pb O", "tags": "1110001010101101001111000100110001011100111010110101001111011100011100002121211222111211111221211111222121112222222222212111111221222111211212221111111111111111", "positions_angstrom": [[7.457, 0.696, 10.066], [1.41, 7.64, 10.195], [9.767, 9.193, 13.306], [3.056, 2.138, 5.552], [9.836, 2.84, 7.844], [6.588, 8.017, 8.801], [8.993, 6.676, 15.935], [6.633, 6.939, 7.597], [2.812, 8.27, 9.647], [5.746, 5.693, 7.109], [3.706, 6.393, 13.512], [9.728, 3.36, 6.29], [9.502, 9.667, 10.669], [4.041, 3.501, 12.137], [7.892, 8.933, 8.646], [3.144, 1.39, 10.978], [4.562, 0.267, 6.719], [6.863, 2.815, 7.784], [6.053, 7.404, 11.932], [1.463, 3.081, 12.057], [7.837, 3.087, 11.333], [6.371, 7.355, 10.286], [1.737, 2.535, 6.385], [1.404, 1.349, 7.461], [3.181, 6.99, 6.964], [1.078, 6.042, 10.266], [0.522, 5.616, 8.793], [4.098, 9.515, 7.585], [9.767, 10.303, 12.16], [3.366, 10.339, 13.44], [2.936, 9.624, 8.737], [5.341, 8.984, 8.474], [10.031, 4.957, 6.415], [0.726, 0.554, 12.118], [1.696, 6.51, 6.563], [1.539, 1.659, 11.265], [3.52, 8.798, 10.979], [2.505, 5.289, 13.225], [3.284, 7.019, 8.599], [5.412, 4.876, 8.47], [4.552, 2.172, 11.356], [0.642, 1.834, 9.901], [2.914, 7.795, 13.242], [1.871, 3.975, 7.154], [4.204, 6.288, 14.995], [6.883, 3.196, 6.19], [2.601, 4.236, 12.001], [1.321, 7.165, 16.901], [3.531, 8.483, 6.463], [7.63, 3.186, 15.799], [0.426, 2.668, 5.429], [3.742, 9.081, 12.579], [5.512, 3.273, 8.584], [0.095, 1.511, 8.417], [10.352, 5.758, 11.234], [7.435, 7.28, 12.713], [2.38, 5.118, 10.641], [8.888, 5.738, 14.611], [6.562, 4.777, 6.06], [5.819, 1.406, 12.051], [8.478, 0.796, 12.45], [8.549, 10.164, 9.459], [9.449, 0.382, 8.319], [4.343, 6.039, 6.384], [8.344, 2.953, 5.582], [7.386, 1.573, 11.474], [5.33, 2.755, 10.055], [5.379, 8.786, 12.543], [0.892, 5.282, 7.255], [4.426, 1.811, 6.342], [4.299, 2.592, 7.765], [5.72, 2.302, 5.494], [7.451, 1.71, 24.141], [3.759, 2.949, 20.431], [2.198, 0.567, 24.56], [2.237, 5.434, 19.172], [3.95, 1.717, 24.14], [5.76, 6.89, 20.623], [6.189, 0.01, 19.364], [2.195, 5.82, 24.568], [0.448, 2.97, 22.562], [9.198, 8.26, 24.509], [3.503, 3.75, 18.456], [0.039, 7.281, 15.843], [4.063, 7.85, 20.449], [5.703, 0.566, 24.564], [2.028, 5.688, 16.763], [2.295, 8.385, 16.526], [5.771, 9.439, 20.996], [7.311, 3.313, 20.257], [7.528, 1.31, 19.974], [0.446, 5.495, 22.753], [3.946, 6.97, 24.138], [0.464, 8.401, 20.306], [9.199, 9.628, 23.031], [4.025, 5.131, 16.729], [7.509, 7.804, 20.513], [7.911, 7.868, 15.907], [9.529, 5.257, 19.221], [6.102, 0.595, 17.276], [9.196, 5.818, 24.571], [0.447, 1.713, 24.141], [5.7, 9.631, 23.035], [5.544, 3.884, 20.949], [5.698, 5.822, 24.567], [6.085, 3.138, 18.376], [4.542, 1.276, 19.422], [3.958, 6.411, 18.434], [7.451, 0.245, 22.743], [5.698, 3.008, 24.515], [9.199, 3.005, 24.523], [2.197, 9.634, 23.032], [2.195, 8.261, 24.504], [0.447, 8.221, 22.551], [7.449, 6.967, 24.14], [0.447, 0.248, 22.745], [9.198, 4.377, 23.048], [7.458, 2.968, 22.562], [5.694, 8.263, 24.51], [8.726, 3.157, 18.453], [3.949, 8.222, 22.552], [6.003, 5.66, 16.604], [2.623, 0.039, 19.15], [3.024, 0.768, 17.193], [2.475, 4.378, 20.905], [4.616, 2.044, 17.393], [8.921, 5.755, 17.258], [7.453, 8.217, 22.554], [3.947, 5.494, 22.755], [2.206, 6.968, 20.494], [3.952, 0.248, 22.747], [5.698, 4.382, 23.045], [2.2, 3.008, 24.515], [2.198, 1.648, 20.227], [7.178, 8.811, 18.826], [9.387, 6.925, 20.32], [0.446, 6.969, 24.137], [0.741, 9.898, 18.94], [7.264, 4.397, 17.416], [9.197, 0.562, 24.561], [9.114, 4.074, 20.915], [7.45, 5.494, 22.754], [2.195, 4.381, 23.044], [3.95, 2.97, 22.558], [0.726, 7.029, 18.445], [0.66, 4.249, 18.985], [4.908, 6.279, 12.364], [7.533, 9.135, 14.114], [8.344, 1.416, 17.016], [8.739, 4.604, 9.906], [9.244, 9.371, 20.934], [0.141, 6.912, 13.322], [4.405, 3.347, 15.933], [10.371, 1.924, 20.335], [7.06, 4.531, 14.103], [5.553, 8.027, 17.148], [4.216, 9.192, 18.93], [7.449, 5.231, 19.307], [1.946, 10.301, 15.42], [2.313, 9.42, 20.909]]}, "structure_after_r2SCAN": {"cell_angstrom": [10.5, 10.5, 30.0], "elements": "O O O O O Si Si O Si Si Si Si O O O O O O Si O O O Si O Si Si O Si Si O O O O O O Si O O O O Si O O O O Si Si Si O O O Si Si Si O O O O O O O Si O O O Si O O Si Si O O Hf Hf O Hf Hf O Hf O O O O O Hf O O O O Hf O O Hf Hf Hf Hf Hf O Hf O O Hf Hf O O O O O O O O Hf O O Hf O Hf O O O O O Hf O O Hf O O O O O Hf O O O O Hf O Hf O O O Hf O O O O Pb Pb Sr O Sr O Sr Pb Sr O O Pb O", "tags": "1110001010101101001111000100110001011100111010110101001111011100011100002121211222111211111221211111222121112222222222212111111221222111211212221111111111111111", "positions_angstrom": [[7.508, 0.679, 10.097], [1.492, 7.583, 10.258], [9.909, 9.043, 13.233], [3.056, 2.138, 5.552], [9.836, 2.84, 7.844], [6.588, 8.017, 8.801], [9.751, 6.605, 16.019], [6.633, 6.939, 7.597], [2.856, 8.26, 9.673], [5.746, 5.693, 7.109], [4.026, 6.142, 13.453], [9.728, 3.36, 6.29], [9.538, 9.609, 10.639], [4.087, 3.399, 12.127], [7.892, 8.933, 8.646], [3.177, 1.308, 10.962], [4.562, 0.267, 6.719], [6.863, 2.815, 7.784], [6.19, 7.241, 11.873], [1.509, 3.008, 12.056], [7.868, 3.003, 11.52], [6.471, 7.266, 10.233], [1.737, 2.535, 6.385], [1.404, 1.349, 7.461], [3.181, 6.99, 6.964], [1.129, 5.973, 10.257], [0.522, 5.616, 8.793], [4.098, 9.515, 7.585], [9.819, 10.212, 12.138], [3.569, 10.188, 13.465], [2.936, 9.624, 8.737], [5.341, 8.984, 8.474], [10.031, 4.957, 6.415], [0.764, 0.479, 12.106], [1.696, 6.51, 6.563], [1.573, 1.591, 11.252], [3.624, 8.701, 11.016], [2.676, 5.204, 13.201], [3.284, 7.019, 8.599], [5.412, 4.876, 8.47], [4.596, 2.08, 11.336], [0.68, 1.752, 9.897], [3.312, 7.616, 13.38], [1.871, 3.975, 7.154], [4.808, 5.808, 14.777], [6.883, 3.196, 6.19], [2.658, 4.147, 11.97], [2.138, 6.893, 16.94], [3.531, 8.483, 6.463], [8.493, 3.09, 15.982], [0.426, 2.668, 5.429], [3.985, 8.942, 12.619], [5.512, 3.273, 8.584], [0.095, 1.511, 8.417], [10.52, 5.758, 11.363], [7.592, 6.896, 12.544], [2.427, 5.019, 10.603], [9.454, 5.793, 14.641], [6.562, 4.777, 6.06], [5.835, 1.283, 12.024], [8.492, 0.622, 12.498], [8.571, 10.151, 9.456], [9.449, 0.382, 8.319], [4.343, 6.039, 6.384], [8.344, 2.953, 5.582], [7.428, 1.484, 11.543], [5.357, 2.724, 10.048], [5.616, 8.633, 12.493], [0.892, 5.282, 7.255], [4.426, 1.811, 6.342], [4.299, 2.592, 7.765], [5.72, 2.302, 5.494], [8.423, 1.505, 24.282], [4.733, 2.735, 20.586], [3.17, 0.362, 24.702], [3.202, 5.171, 19.264], [4.922, 1.512, 24.282], [6.644, 6.705, 20.667], [7.186, -0.169, 19.499], [3.167, 5.616, 24.71], [1.42, 2.765, 22.703], [10.17, 8.055, 24.651], [4.4, 3.477, 18.528], [0.838, 7.112, 15.904], [4.98, 7.71, 20.662], [6.675, 0.362, 24.705], [2.804, 5.411, 16.712], [3.15, 8.096, 16.579], [6.75, 9.258, 21.128], [8.278, 3.156, 20.394], [8.538, 1.162, 20.025], [1.418, 5.291, 22.895], [4.918, 6.766, 24.279], [1.39, 8.191, 20.43], [10.171, 9.423, 23.173], [4.781, 4.879, 16.643], [8.431, 7.565, 20.651], [8.749, 7.881, 16.077], [10.479, 5.09, 19.266], [7.037, 0.422, 17.428], [10.168, 5.614, 24.712], [1.42, 1.508, 24.282], [6.672, 9.426, 23.177], [6.512, 3.685, 21.088], [6.67, 5.618, 24.709], [6.991, 2.968, 18.519], [5.504, 1.057, 19.572], [4.847, 6.079, 18.278], [8.423, 0.04, 22.884], [6.67, 2.804, 24.657], [10.171, 2.8, 24.665], [3.169, 9.429, 23.173], [3.167, 8.057, 24.645], [1.419, 8.017, 22.692], [8.421, 6.762, 24.282], [1.419, 0.044, 22.887], [10.17, 4.172, 23.19], [8.43, 2.763, 22.703], [6.666, 8.058, 24.651], [9.609, 3.128, 18.53], [4.921, 8.018, 22.693], [6.82, 5.448, 16.451], [3.587, -0.162, 19.327], [3.939, 0.547, 17.343], [3.469, 4.189, 21.012], [5.524, 1.85, 17.533], [9.71, 5.661, 17.325], [8.425, 8.012, 22.695], [4.919, 5.29, 22.896], [3.183, 6.77, 20.507], [4.924, 0.044, 22.889], [6.67, 4.178, 23.187], [3.172, 2.803, 24.657], [3.157, 1.444, 20.398], [8.133, 8.607, 18.977], [10.333, 6.732, 20.428], [1.418, 6.764, 24.279], [1.741, 9.638, 19.021], [8.065, 4.312, 17.583], [10.169, 0.357, 24.703], [10.072, 3.916, 21.014], [8.422, 5.29, 22.896], [3.167, 4.176, 23.186], [4.922, 2.765, 22.7], [1.599, 6.737, 18.497], [1.598, 4.038, 19.107], [5.037, 6.106, 12.145], [7.891, 8.729, 14.2], [9.245, 1.332, 17.17], [8.324, 5.131, 10.886], [10.232, 9.194, 21.057], [0.679, 6.974, 13.346], [5.36, 3.071, 15.99], [11.333, 1.727, 20.536], [7.548, 4.355, 14.435], [6.45, 7.776, 17.41], [5.158, 8.972, 19.08], [8.358, 5.125, 19.444], [2.589, 10.088, 15.797], [3.27, 9.215, 21.055]]}, "run_times": ["melt and quench of 2 cells with the learned potential PET-MAD, 64 runs (160 atoms): 3,573 to 6,079 s each on 4 vCPUs (AMD EPYC, Intel Xeon).", "r²SCAN relaxation, 128 runs (160 atoms): 104 to 586 s each on 16 vCPUs (AMD EPYC, Intel Xeon).", "HSE06 single point, 4 runs (160 atoms): 405 to 635 s each on 16 vCPUs (AMD EPYC)."]}